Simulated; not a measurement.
{"formula": "SrNbVO6", "space_group": "P3", "property": "electric field gradients and quadrupole couplings", "method": {"name": "r²SCAN", "program": "dft", "known_error": "In our tests on 74 crystals, 83 quadrupole couplings of various elements lay typically 10% from the measured ones, and within 25% four times in five, though small ones can be far off."}, "notes": ["The gradients are for atoms at rest. Vzz is the tensor's principal value of largest size. A coupling is the size of eQVzz/h, for the isotope's tabulated quadrupole moment Q (Stone, IAEA, INDC(NDS)-0833, 2021). A site's number counts its element's sites in the structure's order.", "The remaining notes are on the crystal's structure and ground state.", "In our tests on thirteen oxides of pentavalent V, the gap in r²SCAN was from 13% narrower than the measured one to 30% wider, and more often wider."], "values": {"sites": {"Sr": {"Vzz_1e21_V_per_m2": -3.16, "asymmetry": 0.0, "isotope": "87Sr", "quadrupole_coupling_size_MHz": 23.3, "highest_NQR_line_MHz": 3.89}, "Nb": {"Vzz_1e21_V_per_m2": 7.87, "asymmetry": 0.0, "Vzz_axis": "along c", "isotope": "93Nb", "quadrupole_coupling_size_MHz": 60.9, "highest_NQR_line_MHz": 10.2}, "V": {"Vzz_1e21_V_per_m2": 2.14, "asymmetry": 0.0, "isotope": "51V", "quadrupole_coupling_size_MHz": 2.69, "highest_NQR_line_MHz": 0.576}, "O1": {"Vzz_1e21_V_per_m2": 2.57, "asymmetry": 0.63, "isotope": "17O", "quadrupole_coupling_size_MHz": 1.59, "highest_NQR_line_MHz": 0.448}, "O2": {"Vzz_1e21_V_per_m2": 1.39, "asymmetry": 0.16, "isotope": "17O", "quadrupole_coupling_size_MHz": 0.863, "highest_NQR_line_MHz": 0.258}}}, "structure": {"cell": {"a": 5.161, "c": 5.337}, "sites": [["Sr", "1a", 0, 0, 0], ["Nb", "1b", "1/3", "2/3", 0.4476], ["V", "1c", "2/3", "1/3", 0.5534], ["O", "3d", 0.3841, 0.0158, 0.2974], ["O", "3d", 0.3946, 0.3824, 0.704]], "relaxed_in": "r²SCAN", "starting_structure": "a calculated one from the Alexandria database"}, "ground_state": {"method": "r²SCAN", "program": "dft", "energy_above_hull_meV_per_atom": 47, "magnetic_order": "none"}, "notes_on_the_results": {"notes": ["By Löwdin's projections, Nb's d orbitals hold 3.08 electrons, and dxy + dx²−y² − (dxz + dyz)/2 − dz² is +0.11, with z along the axis of Vzz. These counts move charge from anions to cations, so they compare only between sites with like neighbours, and to about 0.03 electron. A positive imbalance makes Vzz more positive, but uneven p orbitals, which aren't counted, often outweigh it."]}, "run_times": {"this_property": ["r²SCAN single point with electric field gradients (9 atoms, 7×7×7 k-mesh): 14 s on 4 vCPUs (AMD EPYC).", "r²SCAN single point (9 atoms, 7×7×7 k-mesh): 22 s on 4 vCPUs (AMD EPYC).", "Together these used 2.4 vCPU-minutes."]}}